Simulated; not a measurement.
{"formula": "Ag8GaAl4", "space_group": "Amm2", "property": "relaxed structure and formation energy", "method": {"name": "r²SCAN", "program": "dft", "known_error": "On alloys and other crystals with few anions or none in our tests, it missed measured formation enthalpies by 0.05 eV per atom and volumes by 1.5% on average. Its competing phases and elements may have used any of our builds. Put on one zero, their energies agreed within 0.13 meV per atom in nine of ten, but about one magnetic run in fifty ended in another state."}, "notes": ["A learned potential took the relaxation's first steps, and DFT finished it. No distortion of lower symmetry was looked for, except any that an order of spins or orbitals brings, so the crystal may be unstable against one.", "The hull is built from a list of measured and predicted phases of these elements, in the same method. Most of those were relaxed by a learned potential and then loosely by DFT, which in a few left the potential's cell as it was.", "In our tests the cohesive energies of 22 transition metals missed by 0.4 eV per atom on average, and a compound carries its elements' errors in proportion.", "The states at the Fermi level are averaged over about 0.1 eV.", "A label such as Ag1 counts that element's sites, in the structure's order.", "The formation energy is relative to fcc Ag, α-Ga and fcc Al.", "Our list of phases has no other structure of this formula, so none was compared."], "values": {"formation_energy_eV_per_atom": -0.031, "energy_above_hull_meV_per_atom": 21, "cohesive_energy_eV_per_atom": 3.12, "band_gap_eV": 0.0, "states_at_fermi_level_per_eV_per_atom": 0.26, "unenhanced_sommerfeld_coefficient_mJ_per_K2_per_mol_of_atoms": 0.62, "density_g_per_cm3": 7.96, "volume_Å3_per_atom": 16.71, "magnetic_order": "none", "dimensions_of_bonding": 3, "is_polar": true, "nearest_neighbours_Å": {"Ag–Ga": 2.69, "Ag–Al": 2.73, "Ag–Ag": 2.81}, "neighbours": {"Ag1": "4 Al (2 at 2.75 and 2 at 2.85 Å) and 8 Ag (4 at 2.85, 2 at 2.86 and 2 at 2.96 Å) [anticuboctahedron]", "Ag2": "2 Ga at 2.69 Å, 4 Al (2 at 2.73 and 2 at 2.78 Å) and 4 Ag (2 at 2.81 and 2 at 2.96 Å)", "Ag3 and Ag7": "4 Al at 2.80 to 2.87 Å and 8 Ag at 2.82 to 2.96 Å [anticuboctahedron]", "Ag4": "6 Ag (2 at 2.81, 2 at 2.87 and 2 at 2.96 Å), 4 Al at 2.84 Å and 1 Ga at 2.98 Å", "Ag5 and Ag8": "6 Al at 2.83 to 2.85 Å and 6 Ag at 2.85 to 2.96 Å [anticuboctahedron]", "Ag6": "4 Al (2 at 2.77 and 2 at 2.87 Å), 6 Ag (4 at 2.85 and 2 at 2.96 Å) and 2 Ga at 2.87 Å [anticuboctahedron]", "Ga": "5 Ag (2 at 2.69, 2 at 2.87 and 1 at 2.98 Å), 4 Al at 2.89 Å and 2 Ga at 2.96 Å", "Al1 and Al2": "10 Ag at 2.81 to 2.87 Å and 2 Al at 2.96 Å [anticuboctahedron]", "Al3": "6 Ag (2 at 2.73, 2 at 2.75 and 2 at 2.77 Å), 4 Ga at 2.89 Å and 2 Al at 2.96 Å [anticuboctahedron]", "Al4": "10 Ag at 2.78 to 2.87 Å and 2 Al at 2.96 Å [anticuboctahedron]"}, "lowest_mixture_of_other_formulas": [{"formula": "Ag3Al", "space_group": "R3", "share_of_atoms": 0.615, "formation_energy_eV_per_atom": -0.064, "structure_is_from": "the Materials Project"}, {"formula": "AgAl", "space_group": "Pmmn", "share_of_atoms": 0.308, "formation_energy_eV_per_atom": -0.043, "structure_is_from": "Alexandria"}, {"formula": "Ga", "share_of_atoms": 0.077}], "energy_above_that_mixture_meV_per_atom": 21}, "structure": {"cell": {"a": 2.956, "b": 4.612, "c": 31.854}, "sites": [["Ag", "2a", 0, 0, 0], ["Ag", "2a", 0, 0, 0.1449], ["Ag", "2a", 0, 0, 0.2936], ["Ag", "2a", 0, 0, 0.6953], ["Ag", "2b", 0.5, 0, 0.3709], ["Ag", "2b", 0.5, 0, 0.5247], ["Ag", "2b", 0.5, 0, 0.7724], ["Ag", "2b", 0.5, 0, 0.9233], ["Ga", "2a", 0, 0, 0.6017], ["Al", "2a", 0, 0, 0.4475], ["Al", "2a", 0, 0, 0.8474], ["Al", "2b", 0.5, 0, 0.0728], ["Al", "2b", 0.5, 0, 0.2189]], "relaxed_in": "r²SCAN", "before_relaxation": {"source": "a calculated one from the Alexandria database", "space_group": "Amm2", "cell": {"a": 2.997, "b": 4.67, "c": 32.027}, "sites": [["Ag", "2a", 0, 0, 0], ["Ag", "2a", 0, 0, 0.1447], ["Ag", "2a", 0, 0, 0.2931], ["Ag", "2a", 0, 0, 0.6952], ["Ag", "2b", 0.5, 0, 0.3708], ["Ag", "2b", 0.5, 0, 0.5247], ["Ag", "2b", 0.5, 0, 0.7726], ["Ag", "2b", 0.5, 0, 0.923], ["Ga", "2a", 0, 0, 0.6015], ["Al", "2a", 0, 0, 0.4478], ["Al", "2a", 0, 0, 0.8473], ["Al", "2b", 0.5, 0, 0.0731], ["Al", "2b", 0.5, 0, 0.2183]]}}, "notes_on_the_results": {"notes": ["The relaxed crystal is itself among the listed phases, one from Alexandria.", "No lower state came from starting with parallel spins."]}, "run_times": {"relaxation_and_ground_state": ["The learned potential PET-MAD, first guess at the structure, which DFT may not use (13 atoms): 14 s on 4 vCPUs (AMD EPYC).", "r²SCAN single point, 4 runs (13 atoms): from 21 s (160 k-points, light settings) to 36 s (160 k-points, spin-polarised, light settings) on 4 vCPUs (AMD EPYC), summing to 1.9 min.", "r²SCAN single point (13 atoms, 416 k-points): 14 s on 16 vCPUs (AMD EPYC).", "r²SCAN relaxation, 2 runs (13 atoms): 15 s (176 k-points, 5 steps) and 28 s (416 k-points, 4 steps) on 16 vCPUs.", "r²SCAN single point with band energies (13 atoms, 216 k-points, bands at 214 k-points): 38 s on 16 vCPUs (AMD EPYC).", "Together these used 34 vCPU-minutes."]}}